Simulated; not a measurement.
{"title": "Diffusion of Ga through Mo₃Si, by Mo vacancies", "series": ["Ga in silicides, on a metal's site", "Guests in Mo₃Si, on the Mo site"], "method": "Plane-wave PAW DFT in our DFT code, in a neutral periodic cell of the ideal crystal, of fixed size, at 0 K, with no zero-point energy or spin–orbit coupling. The learned potential PET-MAD-S 1.6 proposed starting structures, and gives none of the values. r²SCAN relaxed them with quicker settings: a 2×2×2 k-mesh, a smearing of 0.2 eV, coarser grids, larger cores for a host's late metals, and plane waves that fade out around 390 eV. r²SCAN's energies are single points at those structures, on a 5×5×5 mesh (interpolated from a coarser one) with that cutoff at 450 eV and a search for lower electronic and magnetic states, and are extrapolated from a smearing of 0.1 eV to none. PBEsol, RPBE and optB86b-vdW gave single points on the coarse mesh, with spin only where r²SCAN has moments and with those structures stretched to each one's own lattice, and take r²SCAN's correction for the mesh.", "search": "The potential found 8 forms and tried 54 paths between them. r²SCAN then made 9 relaxations, screened the saddles that could matter by single points, and made 3 climbing-image elastic bands, from bent starts. No saddle's vibrations were calculated. The search allows one vacancy, within 4.6 Å of the guest, and at most one host atom on a wrong site, so it leaves out clusters of vacancies. This is diffusion through the perfect lattice, while in a real film grain boundaries are often much faster.", "definitions": "The migration barrier is the highest saddle of the lowest path found on which the guest can travel without end, over the defect's lowest form. The pair has to travel as a whole, so the vacancy must also get round the guest, or leave it and come back. A binding energy is positive where the two attract. The activation energies are the highest saddle over the lone guest on its site, with and without the cost of making the vacancy, and hold at low temperature while few guests are paired. But where a vacancy costs less than the binding energy, most guests on these sites are paired in equilibrium, so the one with equilibrium vacancies counts from the pair, and equals the migration barrier. Clusters aren't allowed for. A guest that prefers another sort of site has to pay that difference too. A removed host atom goes to a reservoir at either of two limits. Each is where the host meets that pure element (body-centred cubic Mo; diamond-cubic Si) or, if that comes first, where the other element's vacancies cost nothing. Each method has its own limits, which are named as in r²SCAN. These are outer bounds, which ignore antisites, the host's other compounds and any that the guest would form. A relaxation volume is by how much the defect would swell a free crystal, and directions are on the conventional cell's three axes.", "known_errors": "Against measurements, the main method's activation energies with equilibrium vacancies, taken at a pure element's chemical potential or midway between the two and not at these records' narrower limits, were 51% off on average (2.25 eV, and at worst 101% too high, for Mo in MoSi₂) for 10 cases in TiC, ZrC, NbC, NiAl, MoSi₂, TiSi₂, CoSi₂ and TiN, and 9 were too high. That misses our mark for the values. The other functionals erred alike. The cell's size and the search's limits explain a part. The rest, which wasn't tested, is probably that real samples are off stoichiometry, and diffuse by clusters of defects or along boundaries. So diffusion in a real film may be many decades faster. The barrier wasn't checked apart from the other terms. In tests, a final mesh 1.6 times as dense moved 9 barriers by 0.01 eV on average (0.4% of their size, and 0.03 eV at most), and 21 vacancies' formation energies by 0.03 eV on average (1.4% of their size, and 0.13 eV at most). Cells of twice the size moved 14 barriers by 0.09 eV on average (3.0% of their size, and 0.39 eV at most), and 12 vacancies' formation energies by 0.07 eV on average (2.3% of their size, and 0.29 eV at most). VASP in our DFT code's place moved 7 barriers by 0.01 eV on average (0.3% of their size, and 0.02 eV at most), and 4 vacancies' formation energies by 0.01 eV on average (0.3% of their size, and 0.02 eV at most). The search can miss a lower path or form. Of 53 routes that a test searched again, twice as hard and with other potentials, 4 ended with a saddle or a resting form over 0.1 eV lower, and 2 with one that much higher, by up to 23% of the barrier. Binding energies are less sure in proportion. The denser mesh moved 7 of them by 0.03 eV on average (9% of their size, and 0.06 eV at most), and the larger cells moved 10 by 0.04 eV (10%, and 0.14 eV at most).", "doubts": ["Some of these results are doubtful; see the notes after them."], "host": {"name": "Mo₃Si", "structure": "Cr₃Si type (A15)", "space_group": "Pm-3n (223)", "r²SCAN lattice constants, Å": [4.884, 4.884, 4.884], "r²SCAN bulk modulus, GPa": 264, "supercell": "128 sites, at least 13.81 Å from their images", "formation energy, eV per atom": {"r²SCAN": -0.33, "PBEsol": -0.37, "RPBE": -0.31, "optB86b-vdW": -0.31}, "r²SCAN mean Bader charges, e": {"Mo": 0.21, "Si": -0.62}, "r²SCAN chemical potentials, in eV from the pure elements'": {"Mo-rich": {"Mo": 0.0, "Si": -1.32}, "Si-rich": {"Mo": -0.44, "Si": 0.0}}}, "values": {"migration barrier, eV": {"r²SCAN": 2.39, "PBEsol": 2.44, "RPBE": 2.27, "optB86b-vdW": 2.32}, "vacancy's formation energy, eV": {"against pure Mo": {"r²SCAN": 2.22, "PBEsol": 2.33, "RPBE": 2.03, "optB86b-vdW": 2.16}, "Mo-rich": {"r²SCAN": 2.22, "PBEsol": 2.33, "RPBE": 2.03, "optB86b-vdW": 2.16}, "Si-rich": {"r²SCAN": 1.78, "PBEsol": 1.83, "RPBE": 1.62, "optB86b-vdW": 1.75}}, "activation energy with equilibrium vacancies, eV": {"Mo-rich": {"r²SCAN": 4.0, "PBEsol": 4.08, "RPBE": 3.64, "optB86b-vdW": 3.79}, "Si-rich": {"r²SCAN": 3.56, "PBEsol": 3.59, "RPBE": 3.24, "optB86b-vdW": 3.38}}, "binding energy of the lowest pair, eV": {"r²SCAN": 0.61, "PBEsol": 0.68, "RPBE": 0.65, "optB86b-vdW": 0.69}, "activation energy at a fixed concentration of vacancies, eV": {"r²SCAN": 1.78, "PBEsol": 1.76, "RPBE": 1.62, "optB86b-vdW": 1.63}, "r²SCAN binding energy of a pair 4.57 Å apart, partly with the quicker settings, eV": 0.07, "the path's highest hop that moves the guest": {"in which": "the guest moves 2.9 Å", "its top over the lowest pair, eV": {"r²SCAN": 0.95, "PBEsol": 1.04, "RPBE": 0.95, "optB86b-vdW": 0.96}}, "directions": "That barrier is for travel in all three dimensions.", "agreement": "r²SCAN, PBEsol, RPBE and optB86b-vdW put the migration barrier from 2.27 to 2.44 eV, a spread of 7% of r²SCAN's value."}, "rates": {"about": "Each is log₁₀ of a rate in s⁻¹, as ν exp(−E/kT) with that functional's energy. ν is 3.3 THz, the frequency in a sine-shaped well of the limiting hop's r²SCAN height, length and mass. That leaves out the entropy and the number of equivalent hops, which can add two or more decades, and an error of 0.1 eV is 0.75 decades at 400 °C.", "one pair's passages over the highest saddle": {"100 °C": {"r²SCAN": -19.8, "PBEsol": -20.4, "RPBE": -18.1, "optB86b-vdW": -18.8}, "400 °C": {"r²SCAN": -5.4, "PBEsol": -5.7, "RPBE": -4.5, "optB86b-vdW": -4.8}, "800 °C": {"r²SCAN": 1.3, "PBEsol": 1.1, "RPBE": 1.9, "optB86b-vdW": 1.6}}}, "the lowest form, in r²SCAN": {"form": "The guest is on a site of Mo, 0.48 Å from its centre. Empty site: Mo (2.0 Å from the guest).", "guest's nearest atoms' distances, Å": {"Si": [2.62, 2.62, 2.96, 2.96], "Mo": [2.79, 2.83, 2.83, 2.83, 2.83, 3.2, 3.2, 3.2, 3.2]}, "guest's Bader charge, e": 0.19, "guest's Bader volume, Å³": 14.9, "guest's moment, μB": 0.0, "relaxation volume, Å³": -5.1, "atoms around the guest (x y z from it, Å)": "Si -0.79 0.00 -2.50; Si -0.79 0.00 2.50; Mo 2.79 0.00 0.00; Mo -0.74 -2.44 -1.22; Mo -0.74 2.44 -1.22; Mo -0.74 -2.44 1.22; Mo -0.74 2.44 1.22; Si 1.68 -2.43 0.00; Si 1.68 2.43 0.00; Mo 1.68 -1.22 -2.43; Mo 1.68 1.22 -2.43; Mo 1.68 -1.22 2.43; Mo 1.68 1.22 2.43"}, "the highest saddle, in r²SCAN": {"on a hop in which": "an atom of Mo moves 3.05 Å", "that atom's nearest atoms' distances, Å": {"Si": [2.42, 2.43], "Mo": [2.52, 2.53, 2.9, 2.92], "Ga": [2.59]}, "guest's nearest atoms' distances, Å": {"Mo": [2.47, 2.47, 2.59, 2.67, 2.67, 2.94, 2.94, 3.02, 3.02], "Si": [2.54, 2.54, 3.18, 3.18]}, "guest's Bader charge, e": -0.12, "guest's Bader volume, Å³": 12.7, "guest's moment, μB": 0.0, "relaxation volume, Å³": -3.1, "atoms around the guest (x y z from it, Å)": "Mo 2.42 0.36 0.35; Mo -2.42 0.35 0.36; Si 1.26 -2.18 0.32; Si -1.26 0.32 -2.18; Mo 0.02 1.83 1.84; Mo -1.24 -2.17 -0.93; Mo 1.24 -0.93 -2.17; Mo 1.25 1.52 -2.19; Mo -1.25 -2.19 1.52; Mo -1.19 2.69 -0.68; Mo 1.19 -0.69 2.69; Si -1.38 0.13 2.86; Si 1.38 2.86 0.13"}, "path": {"about": "Energies here are r²SCAN's with the quicker settings, over form A, which is the lowest with the final ones. These hops can be repeated without end, and each round advances the guest by 2.44 Å along [0 0 1] on average.", "forms": {"A": {"energy, eV": 0.0, "form": "The guest is on a site of Mo, 0.48 Å from its centre. Empty site: Mo (2.0 Å from the guest)."}, "B": {"energy, eV": 0.43, "form": "The guest is on a site of Mo, 0.05 Å from its centre. Empty site: Mo (2.9 Å from the guest)."}}, "hops": [{"from": "B", "to": "B", "in which": "an atom of Mo moves 3.05 Å", "top, eV": 2.39}, {"from": "B", "to": "B", "in which": "an atom of Mo moves 2.09 Å", "top, eV": 1.6}, {"from": "B", "to": "B", "in which": "an atom of Mo moves 3.05 Å", "top, eV": 2.39}, {"from": "B", "to": "B", "in which": "the guest moves 2.9 Å", "top, eV": 0.96}]}, "notes_on_the_results": {"doubts": ["A host atom's hop limits the path, and atoms can take wrong sites well under its top. Cycles with two host atoms on wrong sites weren't tried, so the barrier is an upper bound."]}, "run_times": ["r²SCAN relaxation of the perfect supercell, in our DFT code (128 atoms): 153 s on 16 vCPUs (Intel Xeon).", "r²SCAN single points at the full cutoff, on the fine mesh with a search for lower electronic states, and on the coarse mesh, in our DFT code, 6 runs (127 to 128 atoms): 44 to 52 s each on one H100.", "single points in PBEsol, RPBE, optB86b-vdW, in our DFT code, 4 runs (127 to 128 atoms): 12 to 26 s each on one H100.", "relaxations of a reference crystal or molecule in each functional, in our DFT code, 8 runs (1 to 8 atoms): 5 to 183 s each on 8 vCPUs (AMD EPYC).", "a search for forms and paths with the learned potential PET-MAD-S 1.6, which only proposes structures (127 atoms): 1,012 s on 8 vCPUs (AMD EPYC).", "a stretch of the search for the lowest path, which is many r²SCAN relaxations and elastic bands, in our DFT code (127 atoms): 109 s on one H100.", "a search for single sites' forms with the learned potential PET-MAD-S 1.6, which only proposes structures, 2 runs (127 to 128 atoms): 110 to 691 s each on 4 vCPUs (AMD EPYC).", "r²SCAN relaxations of one site, in our DFT code, 2 runs (127 to 128 atoms): 131 to 183 s each on 8 vCPUs (AMD EPYC, AMD EPYC 9755)."]}